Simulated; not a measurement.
{"formula": "Sr2Pd4SnGe3", "space_group": "P-4m2", "property": "orbital make-up of the electronic states", "method": {"name": "r²SCAN, with Löwdin's projections of the states", "program": "our DFT code", "known_error": "In our tests on 61 crystals, our DFT code and VASP agreed within 0.05 eV on a centre and 1 point on a share nine times in ten, but another choice of orbitals often changes a share by 10 to 60% of itself, and typically moves a centre by 0.1 eV, or by 0.3 for an early metal's d and 0.7 for a metal's p."}, "notes": ["Our DFT code projects the states on free atoms' orbitals, made orthogonal by Löwdin's method, and our own script averages over energy, so counts and shares are approximate.", "A shell's centre is the mean energy of the middle 80% of its filled states, over all its element's atoms, and its marks are the means around their 10% and 90% points. Its count includes its share of the bonds, so a formally empty shell has one too.", "Energies are from the Fermi level, and states are counted down to −12 eV, or −17 for Sn 5s, Sn 5p, Ge 4s and Ge 4p. A shell may have gaps between its marks, so its centre is a mean and needn't be a level. Weight in a distant band can pull a mark far out, and the centre too.", "Densities of states are of both spins, and are converged to about 5%, except beside narrow peaks and in dips. Those at the Fermi level are averaged over about 0.1 eV, so beside a steep edge they take in its tail.", "The rest of the states lies in shells that aren't named, such as most elements' outer s, or in no orbital, as between the atoms. Most metals' empty p shells aren't projected on, so their neighbours' counts and shares take in part of that weight.", "The empty d shell of Sr is projected on for the shares, and not for the counts.", "The d shell of Sr is wide enough to take in part of the neighbours' states, so its weight at the Fermi level can be too high.", "These states are calculated without spin–orbit coupling, which would split Sn 5p."], "structure": {"cell": {"a": 4.424, "c": 10.512}, "sites": [["Sr", "2g", 0, 0.5, 0.2436], ["Pd", "1a", 0, 0, 0], ["Pd", "1b", 0.5, 0.5, 0], ["Pd", "2g", 0, 0.5, 0.642], ["Sn", "1c", 0.5, 0.5, 0.5], ["Ge", "1d", 0, 0, 0.5], ["Ge", "2g", 0, 0.5, 0.8825]], "relaxed_in": "r²SCAN", "starting_structure": "a calculated one from the Alexandria database"}, "values": {"filled_shells": {"Pd 4d": {"electrons_per_atom": 9.3, "centre_eV": -3.44, "lower_mark_eV": -4.8, "upper_mark_eV": -2.0}, "Sn 5s": {"electrons_per_atom": 1.5, "centre_eV": -7.47, "lower_mark_eV": -10.1, "upper_mark_eV": -1.8}, "Sn 5p": {"electrons_per_atom": 2.8, "centre_eV": -3.01, "lower_mark_eV": -6.9, "upper_mark_eV": -0.5}, "Ge 4s": {"electrons_per_atom": 1.5, "centre_eV": -8.68, "lower_mark_eV": -10.0, "upper_mark_eV": -2.6}, "Ge 4p": {"electrons_per_atom": 3.0, "centre_eV": -2.99, "lower_mark_eV": -5.2, "upper_mark_eV": -0.4}}, "states_at_the_fermi_level_per_eV_per_atom": 0.45, "mean_states_per_eV_per_atom_in_ranges_from_the_fermi_level": {"−1.5 to 0 eV": 0.49, "−0.3 to 0 eV": 0.5, "0 to 0.3 eV": 0.42, "0 to 1.5 eV": 0.4}, "shares_at_the_fermi_level_percent": {"Ge 4p": 37, "Pd 4d": 24, "Sr 4d": 18, "Sn 5p": 9, "Ge 4s": 3, "Sn 5s": 1, "the rest": 7}, "states_at_the_fermi_level_per_eV_per_atom_of_its_element": {"Sr 4d": 0.42, "Pd 4d": 0.28, "Sn 5s": 0.057, "Sn 5p": 0.42, "Ge 4s": 0.046, "Ge 4p": 0.56}}, "ground_state": {"method": "r²SCAN", "program": "our DFT code", "energy_above_hull_meV_per_atom": 22, "magnetic_order": "none"}, "notes_on_the_results": {"notes": ["Within 1.5 eV of the Fermi level the density of states, per eV and atom and averaged over about 0.1 eV, is highest (0.62) at −0.75 eV. Within 1.5 eV of the Fermi level it is lowest (0.30) at the upper end of that range."]}, "run_times": {"this_property": ["Our DFT code, r²SCAN single point with density of states, 2 runs (10 atoms, 256 k-points, 1,575-point k-mesh for the density of states): 37 to 38 s each on 16 vCPUs (AMD EPYC).", "Of these, the runs added for the analysis of the shells (methods run: r²SCAN) used 10 vCPU-minutes.", "Of these, the runs added for the analysis of the Fermi level (methods run: r²SCAN) used 9.9 vCPU-minutes.", "A calculation may also rest on runs that weren't added for it."]}}